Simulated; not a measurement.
{"formula": "InCrF6", "space_group": "R-3", "property": "magnetic ordering temperature, exchange couplings and magnons", "method": {"name": "r²SCAN+U (U = 1 eV on Cr) fit to collinear orders' energies, with a classical Monte Carlo", "program": "The DFT code and UppASD 6.0.2", "known_error": "On oxides and fluorides with a U it was mostly too low, and came within a quarter of the measured ordering temperature for 7 of 9 in our first test but only 1 of 11 in a second, where it gave 0.1 to 2 times the measured one, and it was far too high for a ferromagnetic iodide."}, "notes": ["These values belong to the calculated collinear order, which may well not be the real one, and another order would have others.", "The couplings are from the energies of collinear orders, with the relaxed crystal held. 18 runs were made, in cells of up to 32 atoms. The k-meshes have 24 to 60 points.", "The Curie–Weiss temperature is much rougher than an ordering temperature, and can have the wrong sign where couplings compete.", "A coupling's neighbours are the number of such pairs that an atom of its first site has, on average.", "With the same couplings, quantum spins S would have mean-field and Curie–Weiss temperatures (S + 1)/S times as large as these classical ones.", "With a U the couplings and magnons may still be too strong. Classical spins order too low, which can hide that in the temperature.", "The remaining notes are on the crystal's structure and ground state.", "In our tests on five chlorides and bromides, the gap in r²SCAN with a U was up to 1.5 eV too narrow. We have tested no fluoride, whose gap may be several eV too narrow.", "r²SCAN+U can choose the wrong magnetic order, or give one to a crystal that really has none."], "caution": "The crystal's structure or ground state is in some doubt; see the notes after the results.", "structure": {"cell": {"a": 5.101, "c": 13.919}, "sites": [["In", "3a", 0, 0, 0], ["Cr", "3b", 0, 0, 0.5], ["F", "18f", 0.0171, 0.3747, 0.2466]], "relaxed_in": "r²SCAN+U (U = 1 eV on Cr)", "starting_structure": "a calculated one, made by putting other elements into a structure from the Materials Project or the Crystallography Open Database and relaxing it with the learned potential PET-OMat"}, "values": {"curie_temperature_K": 2.9, "mean_field_temperature_K": 3.6, "curie_weiss_temperature_K": 3.6, "model_keeps_the_order": true, "magnon_bandwidth_meV": 0.86, "spin_wave_stiffness_meV_Å2": 2.8, "exchange_stiffness_pJ_per_m": 0.03, "mean_spins_with_what_they_induce_μB": {"Cr": 3.0}, "chief_couplings": [{"pair": "Cr–Cr", "distance_Å": 5.1, "neighbours": 6, "J_meV": 0.06}, {"pair": "Cr–Cr", "distance_Å": 5.5, "neighbours": 6, "J_meV": 0.1}, {"pair": "Cr–Cr", "distance_Å": 7.5, "neighbours": 6, "J_meV": 0.0}]}, "ground_state": {"method": "r²SCAN+U", "program": "dft", "energy_above_hull_meV_per_atom": 0, "magnetic_order": "ferromagnetic", "kind_of_order_is_decided_in_this_method": false}, "notes_on_the_results": {"notes": ["They are fitted to E = −Σ J e·e over pairs of unit vectors, so a positive J favours parallel spins. There are 6 couplings, out to 9.1 Å, which take in those of longer bonds. Of the couplings, 3 are too small to tell from none, and taken as none. The fit misses the energies by 0.00 meV per spin, where those energies span 0.63 meV per spin.", "All of one atom's couplings add up to: Cr +0.94 meV.", "In the model this order is stable against every small turn, so no spiral, canting or other order lies lower.", "The magnons are from linear spin-wave theory without anisotropy. Their stiffness is the geometric mean of three principal values that run from 2.3 to 4.3 meV Å².", "The remaining notes are on the crystal's structure and ground state.", "The magnetic order is undecided, since the lowest states are too close to rank with confidence.", "The gap depends on the order: in r²SCAN+U and on the same k-points, another state, with opposed spins and no net moment, has a gap that is 0.21 eV wider."]}, "run_times": {"this_property": ["r²SCAN+U single point, 2 runs (16 atoms, 49 k-points, spin-polarised): 8 s each on 4 vCPUs (AMD EPYC).", "r²SCAN+U single point, 16 runs (spin-polarised): from 6 s (16 atoms, 54 k-points) to 17 s (32 atoms, 24 k-points) on 16 vCPUs (AMD EPYC), summing to 2.8 min.", "UppASD, classical Heisenberg Monte Carlo temperature scan with the model's ground state and spin waves (1 spin and 9 couplings per cell, supercells of some thousands of spins): 18 s on 16 vCPUs (AMD EPYC).", "Together these used 50 vCPU-minutes."]}}